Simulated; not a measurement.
{"step": "cyclo[CH2CH2CH2CHCH]* → cyclo[CH2CH2CHCHCH]* + H*", "face": "CoAl(110)", "about": "Part of a network of reactions for the thermal atomic layer deposition of CoAl on itself. The slab was cut from the crystal at rev-vdW-DF2's lattice (a = 2.839 Å), and is 6.2 Å thick, with its lowest 50% of atoms held and Al and Co outermost. It's the face that NiAl and RhAl have lowest in rev-vdW-DF2, and its surface energy is 5% above that of CoAl's own lowest, (210), at the middle of the film's range of chemical potentials. In rev-vdW-DF2's tests of this slab with Cl, CO and an adatom, a finer k-mesh than the energies' moved an energy of adsorption by up to 0.02 eV (0.8%), a wider cell (where the site was the same) by 0.006 eV (0.3%), and more held layers by 0.04 eV (1.9%), where the percentages are of those energies' mean size. The clean slab has no moment in rev-vdW-DF2, but r²SCAN+rVV10 has a magnetic state that is 41 meV an atom lower, which isn't used.", "method": "Plane-wave PAW DFT in our DFT code. rev-vdW-DF2 made the structures and vibrations, from starts that learned potentials proposed, and r²SCAN+rVV10, optB88-vdW and RPBE are single points on those structures. optB88-vdW is close kin to rev-vdW-DF2, so their agreement shows little, and RPBE has no dispersion, so it binds large fragments too weakly. A star marks what is adsorbed. Each fragment is alone in its cell on a clean face, where a film that grows is crowded and rough. Energies are electronic, with no zero-point energy unless they say so. The slab is Al32Co32, with its lowest 32 atoms held, in a cell of 0.91 nm² by 22.5 Å, with a dipole correction. Its k-mesh is 2×2 shifted for structures and 3×3 shifted for energies, which are extrapolated from a Gaussian smearing of 0.2 eV. Each energy had a search for lower electronic states. rev-vdW-DF2's also tested for a magnet, and the other methods have spin only where it found one. Wavenumbers are with the slab held still, so by the reduced mass the stretch of a bond to one of its atoms is too low, by up to about half where that atom is much the lighter. Reactants and products are each at their lowest found, and apart, from runs that aren't among those timed here. Free molecules and solids were relaxed in rev-vdW-DF2 too, in cells and meshes of their own, and each method has one cutoff for them and the slab. Atoms count as bonded within 1.22 times the sum of their covalent radii plus 0.1 Å, and hollows of different stacking aren't told apart.", "search": "The learned potential PET-MAD began 18 scans and 40 guesses with the bonds half made, and refined the lowest, which it also tried at 24 other places. Another learned potential climbed from 32 copies of the lowest tops. DFT tried 1 of the lowest paths, and a lower one may exist. Moves between sites and conformers are taken to be faster than the step. One calculator jumped between all these structures, which is the likely cause of any warning on its trajectory's energy.", "known_errors": ["Against 15 barriers of small molecules on Ru, Rh, Ir and NiAl, derived from measurements (three are those of functionals that match molecular beams, one of them RPBE), the mean absolute error was 0.41 eV (46% of the mean size) in rev-vdW-DF2, 0.50 (55%) in r²SCAN+rVV10, 0.35 (39%) in optB88-vdW and 0.16 (18%) in RPBE. On average rev-vdW-DF2 put the 7 from the gas 0.56 eV (77%) too low, the 5 splittings on the surface 0.29 eV (31%) too low and the 3 recombinations 0.28 eV (22%) too high. In rev-vdW-DF2, 29 differences between them of over 0.2 eV (0.87 on average) were 58% off, and 86% had the right sign. So rev-vdW-DF2 missed our pass mark (0.2 eV and 25%, with differences under 50% off and 85% right in sign). RPBE met it. Trends between faces are barely tested. No measured case had a halogen, a precursor or a large ligand, or was on Mo or a silicide.", "A random 162 steps were searched again on PET-MAD alone, about three times as hard and from another seed. In rev-vdW-DF2 its top was over 0.1 eV lower (about 14% of a typical barrier) in 24, and that much higher in 11. Only 10 of the lower ones were converged saddles that lead to the products, and those were at most 0.5 eV lower.", "As a test of the program alone, VASP made r²SCAN+rVV10 single points on the same structures for 1099 steps of smaller fragments without spin. Its barriers differed from our DFT code's by a mean 0.004 eV (0.6% of their mean size), and by at most 0.03."], "outcome": "The top is a saddle that was converged on DFT's forces, with a negative curvature along its mode. DFT relaxations from its two sides gave the structures before and after it. Those could stop at 0.05 eV/Å, so either may be a shelf and no true minimum.", "top_above_the_reactants_eV": {"rev-vdW-DF2": 0.48, "r²SCAN+rVV10": 0.5, "optB88-vdW": 0.54, "RPBE": 0.6, "range": "0.12 eV, 23% of their mean size (0.06 eV without RPBE)"}, "top_above_the_free_molecule_eV": {"rev-vdW-DF2": -0.9, "r²SCAN+rVV10": -1.15, "optB88-vdW": -0.72, "RPBE": 0.4, "range": "1.55 eV, 196% of their mean size (0.43 eV without RPBE)", "signs": "differ, but only by RPBE's"}, "reaction_energy_eV": {"rev-vdW-DF2": -0.18, "r²SCAN+rVV10": -0.18, "optB88-vdW": -0.14, "RPBE": -0.04, "range": "0.14 eV, 104% of their mean size (0.04 eV without RPBE)", "signs": "agree"}, "rates": {"about": "By transition-state theory, at kT/h over the highest in free energy of the top and the two sides, with no tunnelling, diffusion or count of equivalent paths. Where two fragments meet, a constant is per site, and is to be multiplied by both coverages. The adsorbate's atoms vibrate harmonically on a rigid slab, with imaginary modes and those under 50 cm⁻¹ raised to that, which understates the entropy of what is loosely bound.", "°C": [200, 300, 400], "forward": {"rev-vdW-DF2_zero_point_change_to_the_top_eV": -0.12, "rev-vdW-DF2_prefactor_over_the_top_at_300_°C_per_s": "1.0e+13", "log10_rate_constant_per_s": {"rev-vdW-DF2": [9.1, 9.8, 10.4], "r²SCAN+rVV10": [8.9, 9.6, 10.2], "optB88-vdW": [8.5, 9.3, 10.0], "RPBE": [7.8, 8.8, 9.5], "range": [1.3, 1.0, 0.9], "range_without_RPBE": [0.6, 0.5, 0.4]}}, "backward": {"rev-vdW-DF2_zero_point_change_to_the_top_eV": 0.02, "rev-vdW-DF2_prefactor_over_the_top_at_300_°C_per_s": "4.5e+12", "log10_rate_constant_per_s": {"rev-vdW-DF2": [5.4, 6.7, 7.6], "r²SCAN+rVV10": [5.2, 6.5, 7.4], "optB88-vdW": [5.3, 6.6, 7.5], "RPBE": [5.6, 6.9, 7.8], "range": [0.4, 0.4, 0.4], "range_without_RPBE": [0.2, 0.2, 0.2]}}, "from_the_gas": {"about": "Of an ideal gas that is trapped at every collision, and then either leaves or takes this step, on 15 sites a nm².", "collisions_per_site_and_s_at_10_Pa": [9800.0, 8900.0, 8200.0], "log10_chance_per_collision": {"rev-vdW-DF2": [0.0, 0.0, 0.0], "r²SCAN+rVV10": [0.0, 0.0, 0.0], "optB88-vdW": [0.0, 0.0, 0.0], "RPBE": [-8.2, -7.5, -7.1], "range": [8.2, 7.5, 7.1], "range_without_RPBE": [0.0, 0.0, 0.0]}}}, "in_rev-vdW-DF2": {"apart": {"cyclo[CH2CH2CH2CHCH]*": "C to 1 Al and 2 Co; H to 1 Co; C to 1 Co", "cyclo[CH2CH2CHCHCH]*": "C to 1 Al and 2 Co; C to 1 Co (×2)", "H*": "H to 2 Co"}, "along_the_path": {"before": {"eV_against_the_top_on_the_structures_mesh": -0.27, "parting_C5–H6_Å": 1.14, "bonded": "C to 1 Co; C to 1 Al and 1 Co"}, "top": {"eV_against_the_top_on_the_structures_mesh": 0.0, "parting_C5–H6_Å": 1.52, "bonded": "C to 1 Co (×2); C to 1 Al and 2 Co; H to 1 Co"}, "after": {"eV_against_the_top_on_the_structures_mesh": -0.5, "parting_C5–H6_Å": 2.43, "bonded": "C to 1 Co (×2); C to 1 Al and 1 Co; H to 1 Al and 2 Co"}}, "at_the_top": {"bonds_to_the_slab_Å": {"C1–Co(s)": [2.03], "C3–Co(s)": [2.21, 2.36], "C3–Al(s)": [2.35], "C5–Co(s)": [2.1], "H6–Co(s)": [1.54]}, "own_bonds_Å": {"C1–C3": 1.46, "C3–C5": 1.49, "C5–C8": 1.54, "C1–C11": 1.53, "C8–C11": 1.56}, "bader_charge_e": -0.68, "bader_charges_e": {"C1": -0.16, "C3": -0.36, "C5": -0.12, "C8": 0.02, "C11": 0.01}, "work_function_eV": {"clean": 5.0, "with_it": 4.1}, "d_band_centre_of_the_bonded_atoms_when_clean_eV": -0.72, "largest_move_of_a_slab_atom_Å": 0.22, "wavenumbers_cm-1": "866i 71 97 104 189 232 306 406 482 565 691 701 765 837 877 903 912 974 996 1058 1067 1109 1155 1200 1209 1225 1233 1289 1307 1424 1439 1790 2858 2861 2912 2942 2964 2996 3041", "structure_Å": "C1 0.00 0.00 2.01; H2 0.14 1.00 2.44; C3 -1.37 -0.41 1.71; H4 -2.18 0.28 2.01; C5 -1.60 -1.83 2.10; H6 -1.99 -2.98 1.20; H7 -2.54 -1.97 2.66; C8 -0.35 -2.29 2.87; H9 0.06 -3.25 2.49; H10 -0.62 -2.47 3.92; C11 0.69 -1.14 2.77; H12 1.63 -1.48 2.31; H13 0.97 -0.78 3.78; Co(s) -0.14 0.23 0.00; Al(s) -2.64 0.36 -0.10; Co(s) -1.75 -2.02 0.02"}}, "notes": ["No barrier was sought between the gas and its adsorbed state."], "run_times": ["a search for a fragment's poses with the learned potential PET-MAD (77 atoms): 461 s on 16 vCPUs (AMD EPYC).", "a search for a step's saddles with the learned potential PET-MAD (77 atoms): 932 s on 16 vCPUs (AMD EPYC).", "rev-vdW-DF2 search for a saddle and its ends in our DFT code, with the learned potential PET-MAD choosing the steps (77 atoms): 369 s on 16 vCPUs (AMD EPYC).", "rev-vdW-DF2 relaxation of a slab in our DFT code (64 atoms): 17 s on 16 vCPUs (AMD EPYC).", "rev-vdW-DF2 single point on a slab in our DFT code, with a search for lower electronic states, 3 runs (64 to 77 atoms): 11 to 388 s each on 16 vCPUs (AMD EPYC).", "r²SCAN+rVV10 single point on a slab in our DFT code, with a search for lower electronic states, 2 runs (64 to 77 atoms): 62 to 125 s each on 16 vCPUs (AMD EPYC).", "optB88-vdW single point on a slab in our DFT code, with a search for lower electronic states, 2 runs (64 to 77 atoms): 23 to 49 s each on 16 vCPUs (AMD EPYC).", "RPBE single point on a slab in our DFT code, with a search for lower electronic states, 2 runs (64 to 77 atoms): 15 to 33 s each on 16 vCPUs (AMD EPYC).", "searches for saddles and their ends with a learned potential, and not DFT (77 atoms): 24 s on one shared H100.", "rev-vdW-DF2 force constants of an adsorbate by finite differences in our DFT code, 3 runs (77 atoms): 306 to 403 s each on 16 vCPUs (AMD EPYC)."]}